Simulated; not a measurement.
{"formula": "BaZn2As2", "space_group": "Pnma", "property": "relaxed structure and ground state", "method": {"name": "vdW-DF-cx", "program": "VASP 6.6.1", "in_general": "The crystal is relaxed with density functional theory in VASP, a plane-wave PAW code, using vdW-DF-cx, a nonlocal van der Waals functional, with spin. DFT starts from a learned potential's guess (PET-MAD or PET-OMat) where that lies near the starting structure, and from the starting structure too where the guess goes far. A few collinear magnetic orders are tried wherever a moment survives, and the relaxation keeps the starting symmetry unless such an order lowers it. All this is at 0 K, for perfectly ordered crystals, without zero-point energy, spin–orbit coupling or a Hubbard U. VASP gives the energies, forces and stresses, and our own optimiser moves the atoms and the cell, with the stress corrected for the finite cutoff."}, "values": {"volume_Å3_per_atom": 22.59, "density_g_per_cm3": 6.14, "formation_energy_eV_per_atom": -0.719, "band_gap_eV": 0.19, "least_direct_gap_eV": 0.19, "magnetic_order": "none"}, "structure": {"cell": {"a": 9.887, "b": 4.225, "c": 10.817}, "sites": [["Ba", "4c", 0.2464, 0.25, 0.3258], ["Zn", "4c", 0.0503, 0.25, 0.6183], ["Zn", "4c", 0.0977, 0.25, 0.0489], ["As", "4c", 0.3505, 0.25, 0.0387], ["As", "4c", 0.4764, 0.25, 0.6608]], "relaxed_in": "vdW-DF-cx", "starting_structure": "a measured one from the Crystallography Open Database", "before_relaxation": {"space_group": "Pnma", "cell": {"a": 10.01, "b": 4.246, "c": 10.91}, "sites": [["Ba", "4c", 0.2465, 0.25, 0.3248], ["Zn", "4c", 0.0498, 0.25, 0.6154], ["Zn", "4c", 0.0964, 0.25, 0.05], ["As", "4c", 0.348, 0.25, 0.0386], ["As", "4c", 0.4792, 0.25, 0.6618]]}}, "measured": ["Measured at an unlisted temperature: a = 10.010 Å, b = 4.246 Å and c = 10.910 Å (Zeitschrift für Naturforschung B 33, 151, 1978; COD 7221354). The relaxed volume is 2.6% smaller. In the measured cell, the relaxed fractional coordinates put every atom within 0.04 Å of its measured place."], "notes_on_the_results": {"notes": ["Relaxed BaZn₂As₂: space group Pnma, 20 atoms in the primitive cell, 22.59 Å³ per atom, 6.14 g/cm³", "Neighbours: Ba has 7 As (3 at 3.27, 2 at 3.46 and 2 at 3.54 Å) and 1 Zn at 3.34 Å [2 more As at 4.18 to 4.28 Å]. Zn1 has 4 As (2 at 2.48, 1 at 2.50 and 1 at 2.61 Å) [ZnAs₄, with angles of 94, 114 and 117°]. Zn2 has 4 As (1 at 2.50, 2 at 2.54 and 1 at 2.57 Å) and 2 Zn at 3.05 Å [ZnAs₄ tetrahedron, angles 107 to 115°]. As1 has 4 Zn (2 at 2.48, 1 at 2.50 and 1 at 2.61 Å) and 3 Ba at 3.27 Å. As2 has 4 Zn (1 at 2.50, 2 at 2.54 and 1 at 2.57 Å) and 4 Ba (2 at 3.46 and 2 at 3.54 Å).", "Formation energy: −0.719 eV per atom, from bcc Ba (space group Im-3m), hcp Zn (space group P6_3/mmc) and grey As (space group R-3m).", "Magnetism: no moments survive from a start with parallel spins.", "Band gap (vdW-DF-cx): 0.19 eV, direct, at Γ."]}, "run_times": {"this_calculation": ["VASP, vdW-DF-cx single point, 3 runs (20 atoms): from 2.1 min (40 k-points) to 4.0 min (12 k-points, spin-polarised, light settings) on 32 vCPUs (AMD EPYC), summing to 10 min.", "The learned potential PET-OMat, finite-difference Hessian to precondition DFT's relaxation (20 atoms): 8 s on 4 vCPUs (Intel Xeon).", "VASP, vdW-DF-cx relaxation (20 atoms, 24 k-points, 4 steps): 6.1 min on 32 vCPUs (AMD EPYC).", "VASP, vdW-DF-cx single point with band energies (20 atoms, 40 k-points, bands at 105 k-points): 8.7 min on 32 vCPUs (AMD EPYC).", "Together these used 13 vCPU-hours."]}}